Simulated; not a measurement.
{"formula": "BaAgAs", "space_group": "P6_3/mmc", "property": "point defect", "of": {"defect": "interstitial H"}, "method": {"name": "r²SCAN+rVV10 supercell at one k-point, searched from several starting structures in PBEsol, corrected for its size, and set against HSE06's band edges", "program": "VASP 6.6.1, with our DFT code for the band edges and the permittivity, and pydefect 0.10.1 for the correction", "known_error": "Hydrogen's levels were 0.07 eV from measured ones on average in eight semiconductors; formation energies were 0.5 eV off for Schottky and Frenkel pairs, nearly all in halides, and a like calculation of neutral oxygen vacancies was 0.8 eV off."}, "notes": ["Charges from +1 to −1 were calculated, in a supercell of 48 atoms whose images lie 12.0 Å apart. There, at one mean-value k-point, away from Γ, VASP relaxed eleven defect structures with PBEsol, and then, with r²SCAN+rVV10, the best at each charge that the defect held. A relaxation stops, often at its first step in the second functional, once it is predicted to gain under 4 meV more in the first or 8 meV in the second, and that gain is counted. One that runs out of steps may have up to 50 meV left. The size correction (after Kumagai and Oba) uses a static permittivity of 20 to 22 by axis, from our DFT code's perturbation theory with r²SCAN. That functional gives this crystal a direct gap of only 0.41 eV, so the permittivity is a rough one, from a coarse k-mesh that avoids the points of high symmetry.", "H₂ is taken as no richer than at 1000 K and 1 bar, and all else is at 0 K.", "Only its likeliest places were calculated, so a lower one may have been missed. Only the nearest neighbours are listed, so longer bonds may be left out."], "caution": "The crystal's structure or ground state is in some doubt; see the notes after the results.", "values": {"host_band_gap_eV": 0.69, "stable_charges": [0, -1], "transition_levels": [{"charges": "0/-1", "above_valence_band_eV": 0.01, "below_conduction_band_eV": 0.68, "kind": "shallow acceptor"}], "formation_energy_with_fermi_level_at_valence_band_top_eV": {"+1": 1.35, "0": 1.2, "-1": 1.2}, "formation_energy_with_fermi_level_in_mid_gap_eV": 0.86, "growth_for_these_energies": {"favours_the_defect": "most", "chemical_potentials_from_elements_at_0_K_eV": {"H": -0.71}, "in_equilibrium_with": ["H₂ gas at 1000 K and 1 bar"]}}, "structure": {"cell": {"a": 4.607, "c": 8.91}, "sites": [["Ba", "2a", 0, 0, 0], ["Ag", "2c", "1/3", "2/3", 0.25], ["As", "2d", "1/3", "2/3", 0.75]], "relaxed_in": "r²SCAN+rVV10", "starting_structure": "a measured one from the Crystallography Open Database"}, "ground_state": {"method": "r²SCAN+rVV10", "program": "our DFT code", "energy_above_hull_meV_per_atom": 0, "magnetic_order": "none"}, "notes_on_the_results": {"notes": ["Aligned by the mean electrostatic potential, HSE06's valence-band top lies 0.20 eV below r²SCAN+rVV10's, and its conduction-band bottom 0.19 eV above r²SCAN+rVV10's, whose gap is 0.30 eV with the supercell's settings. Unless it is said below, a deep level stays put while those edges move, so its depth changes by that edge's shift.", "The level (0/−1) is shallow: no deeper state of its hole was found by a search that began in PBEsol, and a hydrogen-like model with a calculated band mass of 0.18 free-electron masses binds it by under 0.01 eV. No positive state was found to be stable in the gap (though the crossing (+1/−1) lies only 0.07 eV inside the valence band).", "At a charge of −1, it has 1 Ag at 1.83 Å and 3 Ba at 2.58 Å.", "At a charge of +1 it or the atoms near it can rearrange, but the best such structure that was found misses being stable by 0.16 eV where it comes nearest: it has 1 As at 1.56 Å.", "The remaining notes are on the crystal's structure and ground state.", "In r²SCAN+rVV10, a gap as narrow as this crystal's is often half the real one, or less."]}, "run_times": {"this_property": ["Our DFT code, r²SCAN single point, 2 runs (6 atoms): 6 s (75 k-points) and 8 s (320 k-points) on 4 vCPUs (AMD EPYC).", "Our DFT code, r²SCAN single point with band energies, 2 runs (6 atoms, 196 k-points): 8 s (bands at 3 k-points) and 19 s (bands at 76 k-points) on 4 vCPUs (AMD EPYC).", "Our DFT code, HSE06 single point (6 atoms, 108 k-points): 23 s on 16 vCPUs (Intel Xeon).", "Our DFT code, r²SCAN single point with band energies (6 atoms, 196 k-points, bands at 4 k-points): 10 s on 4 vCPUs (Intel Xeon).", "Our DFT code, r²SCAN DFPT permittivity and Born charges with their ground state (6 atoms, 75 k-points): 5.0 min on 4 vCPUs (Intel Xeon).", "Our DFT code, r²SCAN DFPT Γ-point phonons with their ground state (6 atoms, 75 k-points): 16 min on 4 vCPUs (Intel Xeon).", "pydefect, finite-size charge corrections, 11 runs: 2 to 3 s each on 4 vCPUs, summing to 26 s.", "Its runs, timed or not, include those on the perfect crystal, and any on an element, but not those behind its hull of competing phases."]}}